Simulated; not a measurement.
{"material": "amorphous SiO₂/largely crystalline HfO₂ with an oxide layer of 50% Pb and 50% Sr", "family": "dipole layers between amorphous silica and largely crystalline hafnia", "design": {"dopant": "Sr", "codopant": "Pb", "share": 50}, "added_cations_1e14_per_cm2": {"Pb": 3.63, "Sr": 3.63}, "method": "Learned potentials made this structure. NEP89 quenched the two films, and PET-MAD relaxed them, and then, with every mass set to 25 u, melted the middle of the stack at 5000 K, held it at 3200 K for 4.5 ps, cooled it to 1400 K in 9 ps and then to 100 K, and relaxed it. r²SCAN at 500 eV (PAW, Γ point, dipole correction) then relaxed it for up to 12 steps, towards 0.12 eV/Å. Atoms tagged 0 stayed where the potentials put them, and those tagged 2 moved as one body. The undoped stacks' and crystalline oxides' values were calculated beforehand in the DFT code, with the same PAW files. A threshold shift is the vacuum step of a blank, which is the same stack with a layer of HfO₂, less this stack's.", "check_against_measurements": "This method missed its check: for six elements, differences between mean shifts were 0.32 V off, where 0.25 was allowed and predicting no change gives 0.44. That supports a large change's direction, and not its size. The other quantities are unchecked. No measured shift was compared for Pb. Measured with Sr alone, in other stacks: the most negative of five caps of unknown dose (Kirsch et al., Applied Physics Letters, 2008), whose shifts were 0.25 to 0.6 V in size (Sivasubramani et al., VLSI Symposium 2007).", "limits": "There is no silicon channel, gate metal or fixed charge, and the layer was put at the interface by hand. The potentials have no explicit long-range electrostatics. PET-MAD's energies favour large dipoles more than r²SCAN's do, so it probably exaggerates differences between layers. The slab's free faces can set its gap. The melt's height is fixed by an assumed volume for each oxide, which the added thickness mostly repeats.", "note": "This is one small glass. Its step scatters from glass to glass by 0.6 to 1.2 V, depending on the layer, so only the mean of many is a prediction. A state's shares are as the DFT code divides it among the atoms, and another division would give other shares.", "zero_of_the_shifts": "The blank only adds HfO₂ to HfO₂, which should shift nothing, yet its vacuum step lies 0.26 ± 0.05 V from that of the stack with no layer, for an unknown cause. So the zero of these shifts is unsure by about that much, and those from the blank were mostly more negative than the measured ones.", "threshold_shift_of_all_cells_V": {"mean": -1.064, "standard_error": 0.081, "cells": 126, "mean_from_the_stack_with_no_layer": -0.791}, "r2SCAN": {"vacuum_step_hafnia_less_silica_eV": -0.944, "slab_gap_eV": 2.605, "highest_filled_state_shares": {"O": 0.69, "Si": 0.02, "Hf": 0.02, "Pb": 0.26, "Sr": 0.01}, "lowest_empty_state_shares": {"O": 0.35, "Si": 0.01, "Hf": 0.01, "Pb": 0.62, "Sr": 0.01}, "threshold_shift_V": -0.696, "largest_force_left_eV_per_angstrom": 0.468, "dopants": {"Pb": {"effective_coordination_number": 3.32, "oxygen_bond_angstrom": 2.339, "share_of_its_oxygens_on_Si": 0.5, "share_of_its_oxygens_on_Hf": 0.5}, "Sr": {"effective_coordination_number": 5.5, "oxygen_bond_angstrom": 2.55, "share_of_its_oxygens_on_Si": 0.26, "share_of_its_oxygens_on_Hf": 0.74}}, "Si_O_Si_bridges": 45, "oxygens_on_one_Si": 6, "O_O_bonds": 0}, "HSE06_on_that_structure": {"vacuum_step_hafnia_less_silica_eV": -1.06, "slab_gap_eV": 3.289}, "structure_from_the_learned_potentials": {"cell_angstrom": [10.5, 10.5, 29.0], "elements": "O O Si O Si O Si O O O O Si O Si O O Si O O O O O O Si O O O O Si O O O Si Si Si O O Si O O Si O Si O O Si Si O O Si O Si Si O Si Si O O O O O O O O O O O Si O O Si Si O O Hf Hf O O O Hf Hf O O O O Hf Hf O Hf O Hf Hf O O O O O O O Hf Hf O O O O O O O O O Hf Hf O O O Hf Hf O O Hf O Hf O O O O Hf O Hf Hf O Hf Hf O O O O O Hf O Hf O O O O O Pb O O Sr Pb O Sr Pb O O Sr O Sr Pb", "tags": "0000110011101101010100000011000010000101101100111010111101000110010010101112212211121221222121112122111121111221121212222122211122211222121212211111111111111111", "positions_angstrom": [[2.664, 7.051, 7.436], [5.564, 3.476, 7.908], [6.219, 0.589, 6.938], [2.446, 10.055, 8.848], [2.755, 3.804, 13.666], [7.991, 0.153, 10.848], [6.163, 3.412, 6.407], [1.375, 8.033, 5.404], [2.23, 6.977, 19.889], [6.697, 6.723, 9.986], [10.462, 7.365, 12.323], [8.824, 4.387, 7.225], [4.981, 6.003, 11.787], [5.163, 4.385, 11.719], [7.292, 1.156, 8.05], [0.838, 5.464, 10.74], [5.41, 6.345, 5.914], [4.058, 7.198, 9.721], [6.736, 7.254, 5.604], [0.253, 10.316, 10.096], [0.376, 8.959, 7.655], [8.032, 5.595, 7.905], [9.531, 3.603, 8.466], [0.558, 3.048, 8.488], [3.46, 4.846, 8.486], [6.916, 9.828, 6.203], [4.286, 3.746, 12.941], [5.625, 0.615, 10.146], [0.179, 8.973, 6.057], [4.008, 6.889, 5.22], [3.392, 2.081, 8.508], [5.607, 4.732, 5.59], [0.591, 3.973, 11.25], [7.649, 8.38, 6.395], [3.836, 6.4, 8.363], [9.908, 4.815, 6.085], [5.872, 1.86, 5.941], [7.761, 0.365, 12.477], [5.21, 6.528, 7.512], [1.188, 7.91, 9.931], [7.985, 3.169, 11.636], [7.77, 8.082, 8.006], [5.333, 7.189, 10.72], [9.282, 6.882, 9.899], [9.162, 8.438, 5.758], [3.307, 0.58, 7.886], [7.966, 6.816, 8.982], [8.023, 2.002, 12.785], [9.494, 3.818, 11.648], [0.934, 4.253, 5.979], [1.576, 3.523, 12.469], [4.21, 3.451, 8.772], [7.152, 1.066, 9.725], [3.575, 0.057, 11.829], [1.012, 9.313, 9.109], [5.09, 10.266, 11.469], [0.987, 2.714, 5.358], [4.679, 3.639, 10.354], [1.383, 4.032, 7.509], [1.86, 5.415, 5.346], [4.829, 0.07, 7.634], [0.995, 2.935, 10.046], [7.585, 2.566, 10.195], [2.594, 0.757, 6.43], [7.766, 3.491, 6.426], [6.764, 4.16, 12.033], [0.278, 0.039, 5.55], [2.464, 6.873, 5.816], [5.445, 8.667, 11.335], [0.528, 1.597, 7.739], [0.161, 6.981, 10.783], [1.073, 1.298, 6.209], [6.537, 3.716, 16.185], [7.54, 7.04, 19.866], [8.866, 5.449, 19.677], [2.39, 8.775, 23.36], [0.919, 8.778, 21.966], [9.68, 1.563, 17.896], [8.89, 8.786, 21.759], [2.392, 1.773, 23.359], [8.556, 8.805, 19.64], [10.086, 0.009, 20.049], [4.683, 5.308, 18.052], [1.244, 0.026, 23.78], [8.605, 10.144, 13.597], [2.391, 5.271, 23.357], [10.308, 3.524, 22.244], [9.755, 5.675, 17.858], [7.644, 5.277, 23.344], [3.689, 7.024, 23.729], [5.054, 7.026, 22.254], [3.414, 1.939, 19.613], [3.688, 0.024, 23.734], [7.081, 2.17, 18.76], [7.325, 4.944, 18.451], [4.418, 8.178, 17.91], [8.891, 1.776, 21.762], [7.527, 0.058, 19.878], [0.922, 5.274, 21.961], [5.052, 0.025, 22.256], [3.286, 5.266, 19.598], [6.589, 0.525, 16.43], [9.464, 3.792, 15.756], [2.066, 5.543, 17.865], [3.636, 8.779, 21.774], [6.604, 6.688, 16.503], [10.094, 7.065, 20.083], [4.832, 3.544, 20.061], [4.617, 1.902, 17.916], [6.166, 8.777, 21.96], [5.055, 3.525, 22.253], [8.191, 5.117, 16.43], [8.886, 6.556, 15.212], [6.168, 1.774, 21.967], [9.685, 3.562, 20.027], [10.309, 7.026, 22.242], [3.481, 8.591, 19.611], [8.941, 7.029, 23.712], [6.498, 0.024, 23.778], [7.643, 8.777, 23.345], [8.894, 5.278, 21.759], [6.039, 6.998, 18.423], [1.244, 3.526, 23.78], [8.939, 0.028, 23.722], [3.64, 1.772, 21.773], [1.944, 1.254, 18.486], [0.501, 10.466, 18.017], [9.729, 8.708, 18.0], [7.646, 1.774, 23.349], [10.306, 0.028, 22.246], [3.688, 3.521, 23.729], [6.136, 0.325, 18.323], [8.812, 1.695, 19.668], [6.168, 5.277, 21.959], [6.499, 3.529, 23.775], [1.246, 7.023, 23.775], [4.798, 6.984, 20.158], [8.939, 3.527, 23.715], [0.845, 7.146, 18.227], [3.64, 5.272, 21.773], [5.814, 3.582, 18.053], [0.922, 1.777, 21.964], [6.5, 7.028, 23.773], [4.523, 10.498, 19.886], [6.955, 8.867, 18.215], [0.306, 0.028, 16.024], [7.84, 8.512, 15.834], [1.308, 7.565, 16.232], [6.1, 0.259, 12.714], [0.83, 3.47, 17.533], [10.459, 5.632, 13.933], [2.468, 5.264, 14.271], [5.133, 1.896, 14.862], [1.387, 0.574, 11.775], [2.83, 2.633, 14.743], [2.254, 3.575, 19.697], [8.802, 1.47, 15.503], [1.815, 9.018, 18.576], [3.536, 6.413, 16.085], [0.938, 9.001, 14.655]]}, "structure_after_r2SCAN": {"cell_angstrom": [10.5, 10.5, 29.0], "elements": "O O Si O Si O Si O O O O Si O Si O O Si O O O O O O Si O O O O Si O O O Si Si Si O O Si O O Si O Si O O Si Si O O Si O Si Si O Si Si O O O O O O O O O O O Si O O Si Si O O Hf Hf O O O Hf Hf O O O O Hf Hf O Hf O Hf Hf O O O O O O O Hf Hf O O O O O O O O O Hf Hf O O O Hf Hf O O Hf O Hf O O O O Hf O Hf Hf O Hf Hf O O O O O Hf O Hf O O O O O Pb O O Sr Pb O Sr Pb O O Sr O Sr Pb", "tags": "0000110011101101010100000011000010000101101100111010111101000110010010101112212211121221222121112122111121111221121212222122211122211222121212211111111111111111", "positions_angstrom": [[2.664, 7.051, 7.436], [5.564, 3.476, 7.908], [6.219, 0.589, 6.938], [2.446, 10.055, 8.848], [2.588, 4.027, 13.495], [8.13, 0.021, 10.535], [6.163, 3.412, 6.407], [1.375, 8.033, 5.404], [1.638, 7.032, 19.194], [6.718, 6.694, 9.987], [10.406, 7.451, 12.241], [8.824, 4.387, 7.225], [5.078, 5.843, 11.777], [5.139, 4.222, 11.74], [7.292, 1.156, 8.05], [0.796, 5.493, 10.711], [5.41, 6.345, 5.914], [4.078, 7.135, 9.755], [6.736, 7.254, 5.604], [0.314, 10.305, 10.166], [0.376, 8.959, 7.655], [8.032, 5.595, 7.905], [9.531, 3.603, 8.466], [0.558, 3.048, 8.488], [3.46, 4.846, 8.486], [6.916, 9.828, 6.203], [4.084, 3.607, 12.82], [5.666, 0.466, 10.193], [0.179, 8.973, 6.057], [4.008, 6.889, 5.22], [3.392, 2.081, 8.508], [5.607, 4.732, 5.59], [0.458, 4.026, 11.216], [7.649, 8.38, 6.395], [3.836, 6.4, 8.363], [9.908, 4.815, 6.085], [5.872, 1.86, 5.941], [8.114, 0.165, 12.165], [5.21, 6.528, 7.512], [1.223, 7.898, 9.889], [7.987, 3.049, 11.602], [7.77, 8.082, 8.006], [5.353, 7.077, 10.756], [9.298, 6.924, 9.844], [9.162, 8.438, 5.758], [3.307, 0.58, 7.886], [7.967, 6.816, 8.972], [8.385, 1.78, 12.535], [9.354, 3.911, 11.502], [0.934, 4.253, 5.979], [1.376, 3.52, 12.436], [4.21, 3.451, 8.772], [7.139, 1.001, 9.674], [3.939, 0.158, 12.264], [0.999, 9.312, 9.12], [5.303, 10.16, 11.602], [0.987, 2.714, 5.358], [4.689, 3.548, 10.333], [1.383, 4.032, 7.509], [1.86, 5.415, 5.346], [4.829, 0.07, 7.634], [0.966, 2.978, 10.039], [7.503, 2.502, 10.166], [2.594, 0.757, 6.43], [7.766, 3.491, 6.426], [6.677, 3.812, 12.171], [0.278, 0.039, 5.55], [2.464, 6.873, 5.816], [5.416, 8.529, 11.446], [0.528, 1.597, 7.739], [0.161, 7.008, 10.732], [1.073, 1.298, 6.209], [5.982, 3.66, 15.574], [7.0, 7.054, 19.257], [8.32, 5.468, 18.994], [1.78, 8.824, 22.694], [0.309, 8.826, 21.3], [9.206, 1.619, 17.303], [8.28, 8.835, 21.093], [1.782, 1.822, 22.693], [8.034, 8.834, 18.986], [9.527, 0.022, 19.403], [4.128, 5.384, 17.41], [0.634, 0.075, 23.114], [9.018, 9.791, 13.109], [1.781, 5.32, 22.691], [9.697, 3.573, 21.578], [9.131, 5.794, 17.152], [7.034, 5.325, 22.678], [3.079, 7.072, 23.064], [4.444, 7.074, 21.588], [2.877, 1.979, 18.979], [3.078, 0.073, 23.069], [6.53, 2.189, 18.102], [6.747, 4.954, 17.827], [3.987, 8.394, 17.32], [8.28, 1.824, 21.096], [6.986, 0.087, 19.252], [0.312, 5.322, 21.295], [4.442, 0.074, 21.591], [2.697, 5.325, 18.901], [6.048, 0.45, 15.878], [8.906, 3.748, 15.251], [1.501, 5.649, 17.111], [3.026, 8.828, 21.108], [6.02, 6.734, 15.896], [9.539, 7.11, 19.396], [4.259, 3.602, 19.404], [4.08, 1.888, 17.284], [5.556, 8.825, 21.295], [4.445, 3.573, 21.588], [7.583, 5.064, 15.754], [8.21, 6.453, 14.455], [5.558, 1.822, 21.301], [9.096, 3.605, 19.407], [9.699, 7.074, 21.577], [2.89, 8.656, 18.946], [8.331, 7.077, 23.046], [5.888, 0.072, 23.113], [7.033, 8.825, 22.68], [8.284, 5.326, 21.093], [5.523, 7.038, 17.841], [0.634, 3.574, 23.115], [8.329, 0.077, 23.056], [3.03, 1.821, 21.107], [1.454, 1.178, 17.931], [-0.02, 10.484, 17.372], [9.187, 8.768, 17.306], [7.036, 1.823, 22.684], [9.696, 0.077, 21.581], [3.078, 3.569, 23.064], [5.579, 0.284, 17.756], [8.258, 1.742, 19.013], [5.558, 5.325, 21.294], [5.889, 3.577, 23.109], [0.636, 7.071, 23.109], [4.19, 7.051, 19.489], [8.329, 3.576, 23.049], [0.242, 7.178, 17.535], [3.03, 5.32, 21.108], [5.236, 3.612, 17.426], [0.312, 1.825, 21.299], [5.89, 7.076, 23.108], [3.973, 10.539, 19.299], [6.482, 8.865, 17.603], [-0.048, 0.257, 15.429], [7.395, 8.43, 15.197], [0.535, 7.586, 15.372], [6.529, 0.035, 12.644], [0.529, 3.372, 16.636], [10.326, 5.91, 13.958], [2.511, 5.588, 13.656], [4.487, 1.694, 14.551], [1.779, 0.844, 11.476], [2.461, 3.086, 14.783], [1.709, 3.615, 18.908], [8.21, 1.492, 15.09], [1.328, 8.974, 17.7], [3.132, 6.77, 15.541], [0.59, 9.328, 13.898]]}, "run_times": ["melt and quench of 2 cells with the learned potential PET-MAD, 64 runs (160 atoms): 3,573 to 6,079 s each on 4 vCPUs (AMD EPYC, Intel Xeon).", "r²SCAN relaxation, 128 runs (160 atoms): 104 to 586 s each on 16 vCPUs (AMD EPYC, Intel Xeon).", "HSE06 single point, 4 runs (160 atoms): 405 to 635 s each on 16 vCPUs (AMD EPYC)."]}